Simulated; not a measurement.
{"material": "amorphous La₁O₀.₉₁N₀.₃₉ on GaAs", "family": "amorphous insulators on silicon, germanium and other cubic channels", "design": {"channel": "GaAs", "host": "La", "guest": null, "share": 0.2, "nitrogen": 0.3}, "what": "one periodic stack of amorphous La₁O₀.₉₁N₀.₃₉ and GaAs(001), with two interfaces", "formula": "Ga48La51As40N23O54", "method": "A stack is periodic, with two abrupt interfaces on GaAs(001), and has no native oxide, interlayer, hydrogen or fixed charge. Both of the channel's faces end in Ga. The insulator has just enough extra anions to take the electrons of the faces' cut bonds. The insulator was melted and quenched between the faces by the learned potential PET-MAD, with every mass set to 25 u, under restraints that keep the channel whole, its back bonds free of anions, the anions apart and the film unpolarised. Then r²SCAN relaxed it for up to about eight steps at one k-point, with the channel's inner planes held, and lined up the two sides by the potentials at their atoms. The insulator's edges are medians over 6 cells of the glass alone, which PET-MAD quenched and r²SCAN relaxed. They are from PBE0 with 1/ε∞ of exact exchange, in one snapshot of PET-MAD's zero-point and 300 K vibrations. The channel's edges are HSE06's at r²SCAN's lattice, with the valence edge raised as spin–orbit coupling raises r²SCAN's. The code is our DFT code, but for the channel's lattice and spin–orbit shift and the glass's ε∞, which are VASP's.", "check_against_measurements": {"summary": "This method failed its check, against internal photoemission from one group on 12 channels and photoemission from seven groups on silicon. Between channels, a change in the insulator's conduction edge over the channel's valence edge was 0.68 eV off (root mean square), where 0.5 was allowed and predicting no change gives 0.70. A change of insulator was 0.69 eV off for electrons, against 0.64, and 0.87 for holes, against 0.92. Without silica, both were about twice as far off as predicting no change. Against internal photoemission, the conduction edges of insulators other than silica lay 0.5 eV too low on silicon, on average, and 0.5 eV too high on germanium. Barriers for holes were 0.7 eV too high on average, and Al₂O₃'s and HfO₂'s on silicon 0.9 to 2.3 eV too high. Nine of the alloy channels weren't compared, SiGe among them. The channel's gap, which the barrier for electrons subtracts, is unchecked, as are the density, the permittivity and the bonds.", "properties": {}}, "caveats": ["The potential feels no long-range field, and it sets where the ions near the interface end up, and so the interface's dipole. Melting eight pairs again in r²SCAN moved their mean barriers by up to 0.7 eV, and the standard errors leave that out.", "A stack has a gap if r²SCAN gives it over 0.3 eV at its one k-point. The others are averaged in, and the mean is unsound if they are the majority.", "By our own rule, a cell is partly crystallised if its cations' strongest Bragg peak is over half a perfect crystal's. Glassy ones have 0.15 to 0.4 of it, and some lie between.", "The hybrid's gaps of these glasses can miss those of real films by about 2 eV either way. Silica's is 9.9 eV against a measured 8.9 (Afanas'ev and Stesmans, 2000)."], "against_photoemission": "This very pair wasn't compared. In the check's AlLaO₃ on GaAs, the insulator's conduction edge over the channel's valence edge is 0.48 eV above one group's measured value, and the barrier for holes is 0.13 eV below what follows from that group's gap of the insulator. Nitrogen moves the valence edge, and this design may miss by another amount.", "this_stack": {"electron_barrier_ev": 0.767, "hole_barrier_ev": 0.801, "r2scan_gap_at_one_k_point_ev": 0.69}, "mean_of_all_stacks": {"electron_barrier_ev": 0.807, "hole_barrier_ev": 0.76, "percent_with_a_gap": 70.0}, "partly_crystallised": false, "strongest_bragg_peak_of_the_cations": 0.468, "mean_atom_of_the_channel_faces": {"bonds_to_insulator_anions": 1.625, "bonds_to_insulator_cations": 0.0, "bonds_along_the_face": 0.25, "share_with_under_four_bonds": 0.125}, "largest_force_left_ev_angstrom": 0.296, "quench_ps": 13.8, "structure_from_learned_potential": {"lattice_angstrom": [[11.336, 0.0, 0.0], [0.0, 11.336, 0.0], [0.0, 0.0, 34.872]], "sites_fractional": [["Ga", 0.064, 0.0278, 0.4125], ["Ga", 0.1998, 0.2064, 0.4069], ["Ga", 0.0394, 0.5387, 0.3952], ["Ga", 0.2201, 0.7287, 0.4062], ["Ga", 0.5521, 0.0192, 0.412], ["Ga", 0.7475, 0.2428, 0.4089], ["Ga", 0.5149, 0.5345, 0.4043], ["Ga", 0.7272, 0.7332, 0.4039], ["As", 0.1296, 0.3704, 0.3662], ["As", 0.3814, 0.1241, 0.3727], ["As", 0.1257, 0.8776, 0.3663], ["As", 0.371, 0.6321, 0.3648], ["As", 0.6216, 0.374, 0.369], ["As", 0.8861, 0.1196, 0.3722], ["As", 0.6318, 0.881, 0.3646], ["As", 0.8719, 0.6237, 0.3642], ["Ga", 0.996, 0.2474, 0.326], ["Ga", 0.2572, 0.0011, 0.3267], ["Ga", 0.9999, 0.7538, 0.3247], ["Ga", 0.2539, 0.5007, 0.3243], ["Ga", 0.4973, 0.2491, 0.3272], ["Ga", 0.7581, 0.0052, 0.3257], ["Ga", 0.5, 0.7555, 0.3247], ["Ga", 0.7468, 0.4935, 0.3251], ["As", 0.125, 0.125, 0.2845], ["As", 0.375, 0.375, 0.2845], ["As", 0.125, 0.625, 0.2845], ["As", 0.375, 0.875, 0.2845], ["As", 0.625, 0.125, 0.2845], ["As", 0.875, 0.375, 0.2845], ["As", 0.625, 0.625, 0.2845], ["As", 0.875, 0.875, 0.2845], ["Ga", 0.0, 0.0, 0.2438], ["Ga", 0.25, 0.25, 0.2438], ["Ga", 0.0, 0.5, 0.2438], ["Ga", 0.25, 0.75, 0.2438], ["Ga", 0.5, 0.0, 0.2438], ["Ga", 0.75, 0.25, 0.2438], ["Ga", 0.5, 0.5, 0.2438], ["Ga", 0.75, 0.75, 0.2438], ["As", 0.125, 0.375, 0.2032], ["As", 0.375, 0.125, 0.2032], ["As", 0.125, 0.875, 0.2032], ["As", 0.375, 0.625, 0.2032], ["As", 0.625, 0.375, 0.2032], ["As", 0.875, 0.125, 0.2032], ["As", 0.625, 0.875, 0.2032], ["As", 0.875, 0.625, 0.2032], ["Ga", 0.0, 0.25, 0.1625], ["Ga", 0.25, 0.0, 0.1625], ["Ga", 0.0, 0.75, 0.1625], ["Ga", 0.25, 0.5, 0.1625], ["Ga", 0.5, 0.25, 0.1625], ["Ga", 0.75, 0.0, 0.1625], ["Ga", 0.5, 0.75, 0.1625], ["Ga", 0.75, 0.5, 0.1625], ["As", 0.125, 0.125, 0.1219], ["As", 0.375, 0.375, 0.1219], ["As", 0.125, 0.625, 0.1219], ["As", 0.375, 0.875, 0.1219], ["As", 0.625, 0.125, 0.1219], ["As", 0.875, 0.375, 0.1219], ["As", 0.625, 0.625, 0.1219], ["As", 0.875, 0.875, 0.1219], ["Ga", 0.9987, 0.002, 0.082], ["Ga", 0.2506, 0.2507, 0.0822], ["Ga", 1.0, 0.5, 0.0808], ["Ga", 0.2504, 0.7502, 0.0813], ["Ga", 0.5045, 0.9948, 0.0819], ["Ga", 0.7537, 0.2474, 0.079], ["Ga", 0.5048, 0.4967, 0.0789], ["Ga", 0.7517, 0.7506, 0.0807], ["As", 0.1301, 0.3772, 0.0407], ["As", 0.3672, 0.1112, 0.0427], ["As", 0.115, 0.8705, 0.0409], ["As", 0.3822, 0.636, 0.0403], ["As", 0.6298, 0.3636, 0.0351], ["As", 0.8913, 0.129, 0.0373], ["As", 0.6412, 0.8899, 0.0398], ["As", 0.8754, 0.6234, 0.0394], ["Ga", 0.0476, 0.23, 0.9954], ["Ga", 0.187, 0.0455, 0.0109], ["Ga", 0.9674, 0.7754, 0.9973], ["Ga", 0.2749, 0.4882, 0.0027], ["Ga", 0.473, 0.2435, 0.0009], ["Ga", 0.7957, 0.9871, 0.9938], ["Ga", 0.5313, 0.7484, 0.0029], ["Ga", 0.7385, 0.5192, 0.9958], ["La", 0.3036, 0.0136, 0.4624], ["O", 0.6018, 0.5186, 0.7779], ["La", 0.5261, 0.5532, 0.8422], ["O", 0.6737, 0.0187, 0.6223], ["La", 0.0837, 0.8828, 0.6446], ["O", 0.2974, 0.8671, 0.6201], ["N", 0.4856, 0.2555, 0.7565], ["O", 0.0943, 0.0545, 0.8886], ["N", 0.143, 0.2356, 0.8119], ["O", 0.84, 0.2632, 0.8801], ["La", 0.259, 0.8471, 0.758], ["O", 0.0486, 0.4702, 0.627], ["La", 0.1047, 0.0394, 0.8205], ["O", 0.3075, 0.9928, 0.808], ["O", 0.726, 0.9576, 0.5321], ["La", 0.0339, 0.5181, 0.9439], ["La", 0.3745, 0.3207, 0.601], ["La", 0.2594, 0.1064, 0.925], ["N", 0.6056, 0.2867, 0.5257], ["La", 0.0488, 0.2852, 0.8739], ["N", 0.8348, 0.2491, 0.6163], ["O", 0.2489, 0.386, 0.7261], ["O", 0.927, 0.9019, 0.6906], ["O", 0.7959, 0.6745, 0.6983], ["O", 0.2988, 0.7923, 0.4492], ["La", 0.802, 0.284, 0.9432], ["O", 0.6341, 0.015, 0.8677], ["La", 0.9355, 0.0528, 0.7324], ["O", 0.5366, 0.7737, 0.6157], ["O", 0.1812, 0.7693, 0.8846], ["O", 0.2705, 0.2732, 0.8892], ["N", 0.3559, 0.5421, 0.6197], ["La", 0.7677, 0.8651, 0.8301], ["La", 0.5834, 0.0897, 0.5054], ["O", 0.2478, 0.3093, 0.6525], ["O", 0.8696, 0.3839, 0.7914], ["La", 0.3957, 0.405, 0.9223], ["N", 0.1192, 0.6189, 0.4339], ["O", 0.4367, 0.4946, 0.452], ["N", 0.0786, 0.9733, 0.4647], ["La", 0.7477, 0.838, 0.6568], ["O", 0.4629, 0.1798, 0.9508], ["O", 0.6926, 0.4089, 0.6889], ["N", 0.0109, 0.2909, 0.9472], ["La", 0.1046, 0.4747, 0.561], ["N", 0.0635, 0.5878, 0.7932], ["N", 0.858, 0.8592, 0.9658], ["La", 0.0536, 0.2477, 0.6327], ["N", 0.8051, 0.5047, 0.9462], ["O", 0.0709, 0.7269, 0.9575], ["N", 0.1943, 0.7497, 0.6942], ["La", 0.6253, 0.4166, 0.4766], ["O", 0.8127, 0.338, 0.4484], ["La", 0.706, 0.3457, 0.7523], ["O", 0.9484, 0.1236, 0.5224], ["O", 0.4414, 0.1451, 0.6387], ["La", 0.7274, 0.3923, 0.5709], ["O", 0.5956, 0.8867, 0.789], ["La", 0.8639, 0.5047, 0.6624], ["La", 0.416, 0.4745, 0.7492], ["La", 0.6504, 0.7082, 0.7476], ["O", 0.3619, 0.7267, 0.8065], ["O", 0.3816, 0.9754, 0.9001], ["La", 0.9797, 0.7112, 0.7388], ["O", 0.476, 0.6245, 0.7053], ["La", 0.8932, 0.5679, 0.829], ["La", 0.0125, 0.8612, 0.91], ["La", 0.5648, 0.5519, 0.6459], ["O", 0.3668, 0.9779, 0.7176], ["O", 0.2055, 0.2567, 0.4598], ["N", 0.8245, 0.7183, 0.7864], ["N", 0.3024, 0.9211, 0.527], ["La", 0.0733, 0.3959, 0.766], ["O", 0.8954, 0.8509, 0.6071], ["La", 0.7731, 0.7228, 0.563], ["La", 0.5618, 0.0351, 0.7431], ["La", 0.397, 0.8018, 0.6764], ["O", 0.0268, 0.4383, 0.4976], ["O", 0.5006, 0.8122, 0.9546], ["O", 0.0899, 0.137, 0.6945], ["La", 0.4905, 0.7477, 0.4677], ["O", 0.8758, 0.7486, 0.8786], ["La", 0.4501, 0.8846, 0.8412], ["La", 0.1983, 0.5229, 0.6718], ["O", 0.3846, 0.3726, 0.9891], ["La", 0.6655, 0.2126, 0.655], ["O", 0.8162, 0.7862, 0.445], ["O", 0.0709, 0.9166, 0.7648], ["La", 0.1555, 0.7787, 0.5], ["N", 0.7338, 0.5567, 0.5185], ["O", 0.6528, 0.135, 0.437], ["O", 0.9417, 0.7531, 0.5144], ["La", 0.2936, 0.1855, 0.7014], ["O", 0.0592, 0.0551, 0.6032], ["N", 0.7493, 0.5853, 0.6103], ["La", 0.2416, 0.4712, 0.4695], ["O", 0.6209, 0.6274, 0.983], ["O", 0.3486, 0.4599, 0.8115], ["La", 0.9883, 0.2561, 0.4736], ["La", 0.8743, 0.5985, 0.4727], ["O", 0.0493, 0.493, 0.8769], ["O", 0.7275, 0.0935, 0.9595], ["La", 0.3605, 0.6965, 0.5788], ["La", 0.4722, 0.983, 0.6007], ["O", 0.62, 0.7286, 0.8667], ["La", 0.7174, 0.1772, 0.8365], ["N", 0.6244, 0.6321, 0.4304], ["N", 0.2431, 0.5337, 0.9525], ["N", 0.1778, 0.2866, 0.5703], ["La", 0.3008, 0.7224, 0.9365], ["O", 0.575, 0.3684, 0.616], ["O", 0.7422, 0.1422, 0.7189], ["N", 0.5024, 0.9453, 0.4572], ["O", 0.5177, 0.3651, 0.867], ["N", 0.2433, 0.6011, 0.5266], ["La", 0.8767, 0.9347, 0.4821], ["La", 0.7185, 0.7003, 0.9264], ["La", 0.3677, 0.2587, 0.8248], ["La", 0.2138, 0.6092, 0.8418], ["O", 0.0154, 0.5146, 0.7099], ["O", 0.866, 0.0483, 0.8088], ["N", 0.3756, 0.0287, 0.5327], ["La", 0.5647, 0.0056, 0.9318], ["La", 0.1541, 0.0961, 0.5462], ["O", 0.601, 0.866, 0.7029], ["La", 0.845, 0.055, 0.5823], ["O", 0.3852, 0.5953, 0.8892], ["N", 0.5654, 0.2109, 0.7875]]}, "structure_after_r2scan": {"lattice_angstrom": [[11.336, 0.0, 0.0], [0.0, 11.336, 0.0], [0.0, 0.0, 34.872]], "sites_fractional": [["Ga", 0.0586, 0.0273, 0.411], ["Ga", 0.1947, 0.2066, 0.4055], ["Ga", 0.0391, 0.5391, 0.395], ["Ga", 0.223, 0.7258, 0.4055], ["Ga", 0.5458, 0.0231, 0.4121], ["Ga", 0.7429, 0.241, 0.4069], ["Ga", 0.5098, 0.5289, 0.404], ["Ga", 0.7253, 0.7307, 0.4026], ["As", 0.1262, 0.3709, 0.3648], ["As", 0.38, 0.1244, 0.3724], ["As", 0.1262, 0.875, 0.3659], ["As", 0.3703, 0.6296, 0.3638], ["As", 0.62, 0.3742, 0.3676], ["As", 0.883, 0.1192, 0.371], ["As", 0.6286, 0.8825, 0.3651], ["As", 0.8715, 0.6241, 0.3634], ["Ga", 0.9943, 0.2471, 0.3256], ["Ga", 0.2573, 0.0005, 0.327], ["Ga", 0.0005, 0.7539, 0.3245], ["Ga", 0.2524, 0.4992, 0.3239], ["Ga", 0.4961, 0.248, 0.327], ["Ga", 0.7561, 0.0035, 0.3257], ["Ga", 0.5003, 0.7556, 0.3249], ["Ga", 0.7469, 0.4936, 0.3249], ["As", 0.125, 0.125, 0.2845], ["As", 0.375, 0.375, 0.2845], ["As", 0.125, 0.625, 0.2845], ["As", 0.375, 0.875, 0.2845], ["As", 0.625, 0.125, 0.2845], ["As", 0.875, 0.375, 0.2845], ["As", 0.625, 0.625, 0.2845], ["As", 0.875, 0.875, 0.2845], ["Ga", 0.0, 0.0, 0.2438], ["Ga", 0.25, 0.25, 0.2438], ["Ga", 0.0, 0.5, 0.2438], ["Ga", 0.25, 0.75, 0.2438], ["Ga", 0.5, 0.0, 0.2438], ["Ga", 0.75, 0.25, 0.2438], ["Ga", 0.5, 0.5, 0.2438], ["Ga", 0.75, 0.75, 0.2438], ["As", 0.125, 0.375, 0.2032], ["As", 0.375, 0.125, 0.2032], ["As", 0.125, 0.875, 0.2032], ["As", 0.375, 0.625, 0.2032], ["As", 0.625, 0.375, 0.2032], ["As", 0.875, 0.125, 0.2032], ["As", 0.625, 0.875, 0.2032], ["As", 0.875, 0.625, 0.2032], ["Ga", 0.0, 0.25, 0.1625], ["Ga", 0.25, 0.0, 0.1625], ["Ga", 0.0, 0.75, 0.1625], ["Ga", 0.25, 0.5, 0.1625], ["Ga", 0.5, 0.25, 0.1625], ["Ga", 0.75, 0.0, 0.1625], ["Ga", 0.5, 0.75, 0.1625], ["Ga", 0.75, 0.5, 0.1625], ["As", 0.125, 0.125, 0.1219], ["As", 0.375, 0.375, 0.1219], ["As", 0.125, 0.625, 0.1219], ["As", 0.375, 0.875, 0.1219], ["As", 0.625, 0.125, 0.1219], ["As", 0.875, 0.375, 0.1219], ["As", 0.625, 0.625, 0.1219], ["As", 0.875, 0.875, 0.1219], ["Ga", 0.9969, 0.0016, 0.0816], ["Ga", 0.2487, 0.2532, 0.0825], ["Ga", 0.0003, 0.4999, 0.0806], ["Ga", 0.2494, 0.7505, 0.0812], ["Ga", 0.5046, 0.9952, 0.0822], ["Ga", 0.7527, 0.2474, 0.0788], ["Ga", 0.5036, 0.496, 0.0786], ["Ga", 0.7509, 0.7502, 0.0806], ["As", 0.1271, 0.3746, 0.0398], ["As", 0.3667, 0.1135, 0.0438], ["As", 0.1145, 0.869, 0.04], ["As", 0.3756, 0.6311, 0.0404], ["As", 0.6245, 0.3599, 0.0354], ["As", 0.8819, 0.1232, 0.037], ["As", 0.6357, 0.8859, 0.0401], ["As", 0.8747, 0.6229, 0.0396], ["Ga", 0.0336, 0.2262, 0.9955], ["Ga", 0.1794, 0.0557, 0.0153], ["Ga", 0.9635, 0.7756, 0.9967], ["Ga", 0.2725, 0.4845, 0.0008], ["Ga", 0.4612, 0.2443, 0.9989], ["Ga", 0.7791, 0.9817, 0.9927], ["Ga", 0.5229, 0.7439, 0.0038], ["Ga", 0.7331, 0.5158, 0.9976], ["La", 0.2952, 0.013, 0.4642], ["O", 0.5523, 0.5172, 0.7766], ["La", 0.512, 0.5356, 0.8441], ["O", 0.6315, 0.024, 0.6197], ["La", 0.0514, 0.9147, 0.654], ["O", 0.2525, 0.8839, 0.6223], ["N", 0.4317, 0.2424, 0.7546], ["O", 0.0565, 0.047, 0.888], ["N", 0.0909, 0.2276, 0.8084], ["O", 0.8073, 0.2505, 0.8811], ["La", 0.2107, 0.8472, 0.7576], ["O", 0.0104, 0.4756, 0.6251], ["La", 0.0437, 0.0348, 0.8201], ["O", 0.2603, 0.995, 0.8116], ["O", 0.7114, 0.9361, 0.5312], ["La", 0.0193, 0.5088, 0.9473], ["La", 0.334, 0.3302, 0.6044], ["La", 0.2192, 0.1019, 0.9241], ["N", 0.6028, 0.2736, 0.5243], ["La", 0.0114, 0.2844, 0.8734], ["N", 0.8012, 0.2534, 0.6174], ["O", 0.2031, 0.3941, 0.7284], ["O", 0.8735, 0.9021, 0.6942], ["O", 0.7482, 0.6734, 0.698], ["O", 0.2988, 0.7915, 0.448], ["La", 0.7785, 0.2776, 0.9441], ["O", 0.5829, 0.0157, 0.8678], ["La", 0.8817, 0.0538, 0.7348], ["O", 0.485, 0.7783, 0.62], ["O", 0.1738, 0.7643, 0.8813], ["O", 0.2411, 0.2582, 0.8854], ["N", 0.3158, 0.5467, 0.6215], ["La", 0.72, 0.8675, 0.8313], ["La", 0.5709, 0.0776, 0.5082], ["O", 0.2064, 0.3165, 0.6546], ["O", 0.8174, 0.3932, 0.7909], ["La", 0.3719, 0.388, 0.9188], ["N", 0.122, 0.617, 0.433], ["O", 0.4324, 0.4858, 0.4508], ["N", 0.068, 0.9801, 0.4634], ["La", 0.7056, 0.8366, 0.6562], ["O", 0.4287, 0.1776, 0.95], ["O", 0.6529, 0.4098, 0.6874], ["N", 0.9934, 0.2805, 0.9469], ["La", 0.0746, 0.4731, 0.5594], ["N", 0.0244, 0.5814, 0.7938], ["N", 0.8529, 0.8578, 0.9659], ["La", 0.0188, 0.249, 0.6325], ["N", 0.7949, 0.4969, 0.9475], ["O", 0.0659, 0.7227, 0.9574], ["N", 0.151, 0.7551, 0.6966], ["La", 0.6206, 0.4008, 0.4752], ["O", 0.8109, 0.3341, 0.4458], ["La", 0.6538, 0.3475, 0.7516], ["O", 0.9253, 0.114, 0.5223], ["O", 0.4056, 0.1566, 0.6434], ["La", 0.698, 0.3933, 0.5723], ["O", 0.542, 0.8771, 0.7917], ["La", 0.8248, 0.5065, 0.6612], ["La", 0.3573, 0.4959, 0.7548], ["La", 0.6055, 0.7078, 0.7486], ["O", 0.3133, 0.7147, 0.8013], ["O", 0.3387, 0.955, 0.9065], ["La", 0.9315, 0.7131, 0.7388], ["O", 0.4301, 0.6263, 0.7062], ["La", 0.8552, 0.5755, 0.8298], ["La", 0.9989, 0.8504, 0.9085], ["La", 0.5271, 0.5561, 0.647], ["O", 0.3253, 0.9827, 0.719], ["O", 0.1978, 0.2563, 0.4578], ["N", 0.7795, 0.72, 0.787], ["N", 0.2821, 0.9174, 0.5273], ["La", 0.0175, 0.3965, 0.7647], ["O", 0.8534, 0.8615, 0.6077], ["La", 0.7643, 0.724, 0.5615], ["La", 0.5204, 0.033, 0.746], ["La", 0.3591, 0.8072, 0.6786], ["O", 0.0157, 0.4341, 0.4943], ["O", 0.4901, 0.8025, 0.9549], ["O", 0.0549, 0.1087, 0.6889], ["La", 0.494, 0.7465, 0.4657], ["O", 0.8536, 0.7584, 0.8767], ["La", 0.3877, 0.871, 0.8428], ["La", 0.1568, 0.5268, 0.6728], ["O", 0.3961, 0.3855, 0.9868], ["La", 0.6261, 0.2158, 0.655], ["O", 0.8104, 0.7818, 0.4443], ["O", 0.0221, 0.9126, 0.7652], ["La", 0.148, 0.7726, 0.4973], ["N", 0.7286, 0.5451, 0.5166], ["O", 0.6441, 0.1398, 0.4353], ["O", 0.9357, 0.7481, 0.514], ["La", 0.2663, 0.1913, 0.7039], ["O", 0.0223, 0.0606, 0.6029], ["N", 0.7108, 0.5964, 0.6103], ["La", 0.2359, 0.4657, 0.4707], ["O", 0.6194, 0.6267, 0.986], ["O", 0.3192, 0.4437, 0.8181], ["La", 0.9783, 0.2481, 0.4747], ["La", 0.867, 0.591, 0.4719], ["O", 0.0218, 0.4891, 0.88], ["O", 0.6982, 0.0853, 0.9609], ["La", 0.3139, 0.7069, 0.5832], ["La", 0.4301, 0.9929, 0.6042], ["O", 0.6073, 0.707, 0.8688], ["La", 0.6539, 0.1934, 0.8411], ["N", 0.6194, 0.6302, 0.4281], ["N", 0.2293, 0.5208, 0.9507], ["N", 0.1458, 0.284, 0.5693], ["La", 0.2906, 0.7132, 0.9349], ["O", 0.5375, 0.3744, 0.6141], ["O", 0.6954, 0.1465, 0.7188], ["N", 0.4975, 0.9476, 0.4572], ["O", 0.5361, 0.3551, 0.8732], ["N", 0.221, 0.5973, 0.5272], ["La", 0.8677, 0.9287, 0.4825], ["La", 0.7057, 0.6939, 0.9276], ["La", 0.3077, 0.2335, 0.8182], ["La", 0.1825, 0.5934, 0.8427], ["O", 0.9701, 0.5161, 0.7087], ["O", 0.8144, 0.0456, 0.8036], ["N", 0.3558, 0.0212, 0.5345], ["La", 0.5293, 0.0006, 0.9324], ["La", 0.1299, 0.0847, 0.5484], ["O", 0.5583, 0.8677, 0.7037], ["La", 0.8131, 0.0555, 0.5825], ["O", 0.3676, 0.5871, 0.8875], ["N", 0.5116, 0.2169, 0.7868]]}, "definitions": "The barrier for holes is the channel's valence edge less the insulator's, and that for electrons is the insulator's conduction edge less the channel's. By our own rule, the glass's valence edge passes over one filled level for every 20 anions, which in oxides usually puts it 0.2 to 0.7 eV under the highest, and with nitrogen can put it further. Its conduction edge passes over up to as many empty levels that are spread over fewer than ten atoms.", "run_times": ["r²SCAN and HSE06 on the channel's crystal in our DFT code (8 atoms): 46 s on 16 vCPUs (Intel Xeon).", "melt, quench and vibrations of the glass with PET-MAD, 6 runs (92 atoms): 809 to 1,671 s each on 4 vCPUs (AMD EPYC, Intel Xeon).", "r²SCAN relaxation of the glass in our DFT code, 6 runs (92 atoms): 412 to 1,314 s each on 16 vCPUs (AMD EPYC).", "levels of the glass in our DFT code, once with HSE06 and twice with dielectric-dependent PBE0, 6 runs (92 atoms): 327 to 481 s each on 16 vCPUs (AMD EPYC).", "melt and quench of the insulator on the channel with PET-MAD, 10 runs (216 atoms): 580 to 2,804 s each on 16 vCPUs (AMD EPYC, Intel Xeon).", "r²SCAN relaxation of the stack in our DFT code, 10 runs (216 atoms): 360 to 957 s each on 16 vCPUs (AMD EPYC, Intel Xeon)."]}